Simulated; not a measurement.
{"property": "capture of carriers at a defect's level", "host": "wurtzite AlN", "formula": "AlN", "space_group": "P6_3mc", "defect": "Os on a site of Al", "symbol": "Os_Al", "level": "(+1/0)", "series": ["Capture at the levels of Os_Al in wurtzite AlN", "Capture at the (+1/0) level of Os_Al in wurtzite AlN, alone and with a neighbouring defect", "Capture at the (+1/0) level of defects on a site of Al in wurtzite AlN", "Capture at the (+1/0) level of Os on a cation's site, in several hosts"], "method": "Every value is calculated by DFT, and not measured, in our plane-wave PAW DFT code. Each is under its method's name: the screened hybrid HSE06; DD-r²SCAN, which is r²SCAN with a share of 1/ε∞ = 0.236 of unscreened exact exchange; the middle-range hybrid HISS; or plain r²SCAN, whose gap is too narrow. The cell has 160 sites, on r²SCAN's lattice, with one mean-value k-point and smooth cutoffs centred on 480 eV (HSE06 and HISS) and 540 eV (DD-r²SCAN and r²SCAN). Each charge's start came from a search of many sites, shapes and spins in r²SCAN and HSE06. HSE06 relaxed those starts. To find two states that a downhill path joins, one charge's structure is then given the other charge and relaxed. Each method relaxed both states at those spins, and followed each along the line through the minima, with closed shells kept unpolarised. Lower electronic states were searched for at both minima's structures, and not at the other points. The points take a looser SCF tolerance than the default, which moved a test's energy by under 0.2 meV. Where the carrier leaves its orbital on the defect, the difference of the two curves is extended as a straight line. Levels have Kumagai and Oba's correction (Phys. Rev. B 89, 195205), and count from that method's own band edges. The ions beyond the cell are added, as a second vibration that a point charge displaces, to the relaxation energies, Huang–Rhys factors, light, barriers and cross-sections. Cross-sections follow Alkauskas, Yan and Van de Walle (Phys. Rev. B 90, 075202), on each method's anharmonic curves. All take HSE06's electron–phonon coupling with the bands within 26 meV of the edge, uncorrected for the cell's charge, and a point charge's Sommerfeld factor at HSE06's harmonic mean mass. That analysis is by our own code. There is no spin–orbit coupling, dispersion term, vibrational entropy or narrowing of the gap by vibrations.", "lab_check": {"result": "This kind missed most of the marks that were set before it was compared with measurements. Only its levels passed. The figures are HSE06's, mostly for Si, Ge and GaN, and no gate oxide or silicon nitride was checked.", "levels": "Passed in HSE06 and DD-r²SCAN, and missed in the other two. 55 of 57 were found, and missed by 0.13 eV on average (10% of the gap), and by up to 0.67. DD-r²SCAN's missed by 0.13, HISS's by 0.18 and r²SCAN's by 0.28. Differences within a host missed by 0.14 eV, which is 90% of their mean size, though those over 0.2 eV had the right sign in 93% of pairs. The only three in oxides (Ga₂O₃ and ZnO) were all about 0.4 eV too shallow (34 to 71% of their depth). HSE06's gaps of GaN and AlN are 8% too narrow, and the other hybrids' 5 to 16% too wide. Oxides' gaps may be further off.", "relaxation_energies": "Missed. 20 were too large by 0.17 eV on average (53% of the measured mean), as an offset and not a factor, and the other hybrids' were larger still. In GaN about 0.07 eV of that comes from how the measured ones are defined. Changes within a host were good to 28%, and those over 0.1 eV had the right sign in 96% of pairs. Ten phonon energies were 37% too low, largely as they leave out the ions beyond the cell.", "light": "Missed. All 16 energies were too low, by 0.45 eV on average (17%; DD-r²SCAN's missed by 12% and HISS's by 11%) and by up to 1.3 in ZnO, though changes over 0.2 eV within a host all had the right sign. Ten widths in GaN were within 11% on average, but their order was unreliable.", "cross_sections": "Missed badly. 30 of 44 got a value. The 16 that release under three times their relaxation energy were off by a median factor of 10, and by up to 10⁵. The other 14 were off by a median factor of about 6,000, and by up to 10¹⁰ or more, nearly all too low, as were all 7 at attractive centres.", "barriers": "Missed. The cross-sections' own had a value for only 11, which missed by 0.02 eV on average, or as much as their size. Of the 16 classical barriers on the curves, 8 were under 0.1 eV, and the rest were 0.12 to 2.3 eV. So a high barrier or a small cross-section here doesn't show that the real capture is slow."}, "known_error": "A random sample, of 69 levels of 25 defects, was repeated in HSE06 in a cell about twice as large, at one k-point. In gaps over 2 eV the levels moved by 0.3% of the gap on average, the relaxation energies by 1.5% of their mean and the barriers by 5% of theirs. In narrower gaps those were 1.3%, 7% and 27%, the last mostly in a few cases. Cross-sections typically moved under twofold, but at worst by over 10⁵ (in Ge). By the later, fuller set of those repeats, about one in nine distances between the minima, and one in seven Huang–Rhys factors, moved by 10% or more. Searching 26 crossings in all coordinates changed their barriers by about 20% of their mean, and lowered 5 by over 0.1 eV. In a small cell, VASP's HSE06 repeated 172 sums of the two relaxation energies to 0.3% of their mean in the wider gaps, and to 0.5% in the narrower. In one more it ended in another electronic state, and was 55% higher. A barrier that rests on an extended curve is rough. Searching 47 defects again, with three times the random moves, found a state that was over 0.1 eV lower at 5 of their 154 stable charges (3%), all in oxides.", "definitions": "Q is the mass-weighted distance along the straight line from the higher charge's minimum (x = 0) to the lower's (x = 1). A charge's relaxation energy is its energy at the other's structure above its own minimum. Its phonon energy is from the cell's curvature along Q about that minimum, and its Huang–Rhys factor counts the phonons in its relaxation. A barrier on the curves is the least classical energy at which the two states meet, with the carrier at its band's edge. Tunnelling or a crossing off the line can make a real activation energy far lower, and a repulsive centre's field adds to it. Marcus's is (released − λ)²/4λ, for the mean relaxation energy λ, where the two are within twofold. A capture is inverted if it releases more than the final charge's relaxation energy. Light's energies are vertical ones, between the level and that band's edge. They're given where they lie in the gap and both charges keep the carrier on the defect, and don't show that it glows. A width is at half height, for a Gaussian. It takes one vibration along the line for all those in the cell, and so is narrower than they would give wherever soft and stiff ones both take part. A cross-section is for direct capture by many phonons alone, into one final structure, and is the coefficient over √(3kT/m), with the density-of-states mass. It leaves out capture through excited or hydrogen-like states, other vibrations, Auger capture and light, so a real one can be far larger. The carrier is taken to be in its band, though many oxides trap holes by themselves. A host's atom between the sites, with an empty site beside it, has sometimes just swung aside by about 1 Å, with its bonds whole. A small v is a vacancy.", "band_gap_eV": {"HSE06": 5.59, "DD-r²SCAN": 6.65, "HISS": 6.62, "r²SCAN": 4.91}, "level_above_valence_band_eV": {"HSE06": 3.19, "DD-r²SCAN": 3.62, "HISS": 3.58, "r²SCAN": 2.69}, "distance_between_the_minima_u½Å": {"HSE06": 1.53, "DD-r²SCAN": 1.42, "HISS": 1.45, "r²SCAN": 1.5}, "longest_move_of_an_atom_Å": {"HSE06": 0.14, "DD-r²SCAN": 0.14, "HISS": 0.14, "r²SCAN": 0.14}, "part_of_each_relaxation_energy_from_ions_beyond_the_cell_eV": 0.2, "states": [{"charge": 1, "net_spin_μB": 0, "structure_in_HSE06": "One Os lies 0.30 Å from a 4-fold site of Al, with 4 N at 1.94 to 2.11 Å.", "relaxation_energy_eV": {"HSE06": 0.8, "DD-r²SCAN": 0.83, "HISS": 0.86, "r²SCAN": 0.76}, "phonon_energy_meV": {"HSE06": 47, "DD-r²SCAN": 52, "HISS": 52, "r²SCAN": 47}, "Huang_Rhys_factor": {"HSE06": 14.0, "DD-r²SCAN": 14.0, "HISS": 14.0, "r²SCAN": 14.0}}, {"charge": 0, "net_spin_μB": 1, "structure_in_HSE06": "One Os lies 0.32 Å from a 4-fold site of Al, with 4 N at 2.00 to 2.14 Å.", "relaxation_energy_eV": {"HSE06": 0.76, "DD-r²SCAN": 0.8, "HISS": 0.84, "r²SCAN": 0.72}, "phonon_energy_meV": {"HSE06": 45, "DD-r²SCAN": 50, "HISS": 50, "r²SCAN": 44}, "Huang_Rhys_factor": {"HSE06": 14.0, "DD-r²SCAN": 14.0, "HISS": 14.0, "r²SCAN": 14.0}}], "electron_capture": {"reaction": "Os_Al(+1) + e⁻ → Os_Al(0)", "centre": "attractive", "energy_released_eV": {"HSE06": 2.4, "DD-r²SCAN": 3.03, "HISS": 3.03, "r²SCAN": 2.21}, "barrier_rests_on_an_extended_curve_in": "HSE06, DD-r²SCAN, HISS and r²SCAN", "Marcus's_barrier_eV": {"HSE06": 0.84, "DD-r²SCAN": 1.5, "HISS": 1.41, "r²SCAN": 0.73}, "emitted_light_eV": {"HSE06": 1.64, "DD-r²SCAN": 2.23, "HISS": 2.2, "r²SCAN": 1.49}, "its_width_at_0_K_eV": {"HSE06": 0.5, "DD-r²SCAN": 0.54, "HISS": 0.54, "r²SCAN": 0.5}, "absorbed_light_that_frees_the_carrier_eV": {"HSE06": 3.2, "DD-r²SCAN": 3.86, "HISS": 3.89, "r²SCAN": 2.97}, "doubts_on_the_cross_section": "In HSE06 the capture releases over three times its relaxation energy, where one vibration gives far too little, and other routes usually take over. An attractive centre often captures much faster through its hydrogen-like states.", "direct_multiphonon_cross_section_at_300_K_cm²": {"HSE06": 6.8e-20, "DD-r²SCAN": 1.3e-23, "HISS": 3.1e-23, "r²SCAN": 4.4e-19}, "its_range_among_the_hybrids_in_decades": 3.7, "in_HSE06": {"coupling_eV_per_u½Å": 0.076, "coupling_taken_at": "Os_Al(0)", "Sommerfeld_factor_at_300_K": 11.0, "coefficient_at_300_K_cm³_per_s": 1.4e-12, "cross_section_cm²": {"150 K": 4.2e-20, "450 K": 2.2e-19}, "its_activation_energy_near_300_K_eV": 0.05}}, "hole_capture": {"reaction": "Os_Al(0) + h⁺ → Os_Al(+1)", "centre": "neutral", "energy_released_eV": {"HSE06": 3.19, "DD-r²SCAN": 3.62, "HISS": 3.58, "r²SCAN": 2.69}, "barrier_on_the_curves_eV": {"DD-r²SCAN": "over 2.5"}, "Marcus's_barrier_eV": {"HSE06": 1.87, "DD-r²SCAN": 2.4, "HISS": 2.21, "r²SCAN": 1.29}, "emitted_light_eV": {"HSE06": 2.4, "DD-r²SCAN": 2.79, "HISS": 2.73, "r²SCAN": 1.94}, "its_width_at_0_K_eV": {"HSE06": 0.52, "DD-r²SCAN": 0.55, "HISS": 0.55, "r²SCAN": 0.51}, "absorbed_light_that_frees_the_carrier_eV": {"HSE06": 3.96, "DD-r²SCAN": 4.42, "HISS": 4.42, "r²SCAN": 3.42}, "doubts_on_the_cross_section": "In HSE06 the capture releases over three times its relaxation energy, where one vibration gives far too little, and other routes usually take over.", "direct_multiphonon_cross_section_at_300_K_cm²": {"HSE06": "under 1e-24", "DD-r²SCAN": "under 1e-24", "HISS": "under 1e-24", "r²SCAN": "under 1e-24"}, "in_HSE06": {"coupling_eV_per_u½Å": 0.0017, "coupling_taken_at": "Os_Al(+1)", "Sommerfeld_factor_at_300_K": 1.0}}, "agreement_between_methods": {"the_level_lies": {"in the gap's upper half": "HSE06, DD-r²SCAN, HISS and r²SCAN"}, "the_lower_barrier_on_the_curves_is": {"the electron's": "HSE06, DD-r²SCAN, HISS and r²SCAN"}, "the_electron's_capture_is": {"inverted": "HSE06, DD-r²SCAN, HISS and r²SCAN"}, "the_hole's_capture_is": {"inverted": "HSE06, DD-r²SCAN, HISS and r²SCAN"}, "range_of_λ_among_the_hybrids_as_percent_of_its_mean": 8}, "atoms_in_HSE06": {"orbital_that_takes_the_carrier": "By Löwdin's projections at x = 0.5 and one k-point, which can make like atoms differ, it has 54% on Os1 (mostly d), 12% on N3 (mostly p), 8% on N2 (mostly p) and 8% on N1 (mostly p), and 1% on the half of the atoms that is furthest from the defect.", "bonds_and_near_distances_that_change_most_Å_from_+1_to_0": ["N2–Os1 1.940 → 2.037", "N1–Os1 1.940 → 2.036", "N2–Al2 1.912 → 1.846", "N1–Al3 1.912 → 1.846", "N3–Os1 1.941 → 1.998", "Al1–N3 1.911 → 1.857"], "columns": "atom | place at x = 0, in Å from the defect's middle | move to x = 1, in Å | moments at x = 0 and 1, in μB | Bader charges likewise", "nearest_atoms": ["Os1 | 0.00 0.00 0.00 | 0.00 -0.08 -0.01 | 0.00 0.64 | 1.40 1.08", "N1 | -1.66 0.96 -0.32 | -0.02 0.07 0.00 | 0.00 0.07 | -2.03 -2.14", "N2 | 1.66 0.96 -0.32 | 0.02 0.07 0.00 | 0.00 0.07 | -2.03 -2.14", "N3 | 0.00 -1.91 -0.32 | 0.00 -0.14 -0.01 | 0.00 0.04 | -2.03 -2.17", "N4 | 0.00 0.00 2.11 | 0.00 -0.02 0.03 | 0.00 0.01 | -2.10 -2.16"]}, "curves_in_HSE06": {"columns": "x | Q in u½Å | the cell's energy in eV above its own minimum, of Os_Al(+1) | of Os_Al(0). Brackets mark a point that the curve leaves out, as one charge's electrons are changing their state there or before it, and a dash one that wasn't obtained.", "points": ["-1.99 | -3.05 | 2.600 | –", "-1.47 | -2.25 | 1.403 | –", "-0.97 | -1.49 | 0.605 | –", "-0.48 | -0.73 | 0.145 | (1.168)", "0.00 | 0.00 | 0.000 | 0.564", "0.25 | 0.38 | 0.038 | 0.318", "0.50 | 0.77 | 0.152 | 0.142", "0.75 | 1.15 | 0.339 | 0.036", "1.00 | 1.53 | 0.596 | 0.000", "1.50 | 2.29 | 1.305 | 0.140", "2.03 | 3.11 | 2.338 | 0.597", "2.58 | 3.96 | 3.672 | 1.395", "3.17 | 4.86 | 5.364 | 2.592"]}, "host_crystal": {"primitive_cell_Å": ["3.1071 0.0000 0.0000", "-1.5536 2.6908 0.0000", "0.0000 0.0000 4.9789"], "supercell_matrix": [[-4, 0, 0], [1, -2, 2], [2, 5, 0]], "nearest_image_Å": 12.4, "means_over_directions_in_r²SCAN": {"optical_permittivity": 4.24, "static_permittivity": 8.23, "mean_longitudinal_optical_phonon_meV": 113}, "masses_of_one_band_and_valley_in_HSE06": {"electron": {"density_of_states": 0.3, "harmonic_mean": 0.3}, "hole": {"density_of_states": 1.6, "harmonic_mean": 0.64}}}, "run_times": ["HSE06 relaxation and search for lower electronic states in our DFT code, 3 runs (160 atoms): 24 to 32 s each on one H100.", "HSE06 in our DFT code: both charges' relaxations, the points of both curves, and the searches for lower electronic states (160 atoms): 178 s on one H100.", "HSE06 relaxation of the perfect supercell, and band edges in the primitive cell, in our DFT code (160 atoms): 16 s on one H200.", "HSE06 electron–phonon couplings with the band edges in our DFT code (160 atoms): 98 s on one H100.", "DD-r²SCAN in our DFT code: both charges' relaxations, the points of both curves, and the searches for lower electronic states (160 atoms): 251 s on one H100.", "DD-r²SCAN relaxation of the perfect supercell, and band edges in the primitive cell, in our DFT code (160 atoms): 15 s on one H200.", "HISS in our DFT code: both charges' relaxations, the points of both curves, and the searches for lower electronic states (160 atoms): 273 s on one H100.", "HISS relaxation of the perfect supercell, and band edges in the primitive cell, in our DFT code (160 atoms): 34 s on one H200.", "r²SCAN in our DFT code: both charges' relaxations, the points of both curves, and the searches for lower electronic states (160 atoms): 562 s on 32 vCPUs (Intel Xeon).", "r²SCAN relaxation of the perfect supercell, and band edges in the primitive cell, in our DFT code (160 atoms): 20 s on one H200."]}